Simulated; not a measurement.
{"material": "CuZn(110) on Pt-ended PtCoO₂(0001) (delafossite structure)", "family": "metal films on ceramics with which they would react", "design": {"metal": "CuZn(110)", "substrate": "PtCoO2(0001):Pt"}, "interface": "CuZn(110) on Pt-ended PtCoO₂(0001) (delafossite structure)", "metal_structure": "caesium chloride", "model": "A clean film on a clean face, at 0 K. It is strained to a common cell with at least six of its atoms to a layer, and never to a smaller one or a multiple of that, even where the two lattices match, so it usually meets the face at many different sites. The work of adhesion is the work to part them, or twice the metal's surface energy if that is less. The contact angle follows from it by the Young–Dupré equation.", "method": "r²SCAN+rVV10 with PAW at 450 eV, in the DFT code. The learned potential PET-MAD searched for the face's reconstruction and the film's placing, and DFT relaxed the lowest that it found, with the ceramic's lower half held and the film's outer layers rigid. There is no dipole correction. Each material's crystal and surface energy, and an insulator's band edges, were calculated once beforehand, and aren't among this design's timed runs.", "check_against_measurements": {"summary": "This method failed its check. On 45 pairs that would react, changes in the work of adhesion were 1.3 J/m² from those of liquid drops, mostly read at second hand, where 0.45 was allowed and predicting none gives 0.94. Under half of the large changes had the right sign. The drops' works were divided by 0.78, for temperature. A real drop lies on the products of its reaction, while this film lies on the unreacted crystal. The angle was not scored, and the height and any barrier are unchecked.", "properties": {}}, "warnings": ["This face's ending names its highest atoms, or an ionic crystal's highest cation, which needn't make up its whole outer plane.", "The film is perfectly ordered, and none of its elements is let gather at a face. Its contact angle is only formal."], "caution": "Some of these results are doubtful; see the notes after them.", "work_of_adhesion_J_per_m2": 3.23, "work_to_part_J_per_m2": 5.01, "work_to_part_before_sides_relax_J_per_m2": 5.18, "work_to_part_by_PET_MAD_J_per_m2": 4.15, "given_back_as_sides_relax_J_per_m2": {"film": 0.09, "ceramic": 0.08}, "contact_angle_degrees": 0, "metal_surface_energy_J_per_m2": 1.61, "ceramic_surface_energy_mean_of_both_faces_J_per_m2": 2.87, "first_layer_above_highest_ceramic_atom_angstrom": 2.12, "first_layer_to_nearest_ceramic_atom": {"Cu–Pt": {"least_angstrom": 2.47, "mean_angstrom": 2.51, "film_atoms": 6, "film_atoms_near_the_least": 6, "near_means_within_angstrom": 0.35}, "Cu–O": {"least_angstrom": 4.5, "mean_angstrom": 4.51, "film_atoms": 6, "film_atoms_near_the_least": 6, "near_means_within_angstrom": 0.35}, "Cu–Co": {"least_angstrom": 5.21, "mean_angstrom": 5.41, "film_atoms": 6, "film_atoms_near_the_least": 6, "near_means_within_angstrom": 0.35}, "Zn–Pt": {"least_angstrom": 2.41, "mean_angstrom": 2.47, "film_atoms": 6, "film_atoms_near_the_least": 6, "near_means_within_angstrom": 0.35}, "Zn–O": {"least_angstrom": 4.41, "mean_angstrom": 4.43, "film_atoms": 6, "film_atoms_near_the_least": 6, "near_means_within_angstrom": 0.35}, "Zn–Co": {"least_angstrom": 5.13, "mean_angstrom": 5.3, "film_atoms": 6, "film_atoms_near_the_least": 6, "near_means_within_angstrom": 0.35}}, "in_the_top_angstrom_of_a_cell_of_the_bare_face": "1 Pt", "area_angstrom2": 68.4, "film_principal_strains": [-0.0127, -0.0327], "angle_as_laid_between_film_shortest_in_plane_bond_and_face_shortest_repeat_degrees": 19.1, "k_mesh": [5, 2, 1], "crystals": ["PtCoO₂ is indexed in R-3m, with a = 2.811 Å, c = 17.763 Å, as DFT relaxed it. It started from the Materials Project's entry mp-19210, which PET-MAD relaxed first.", "CuZn is indexed in Pm-3m, with a = 2.906 Å, as DFT relaxed it. It started from the Crystallography Open Database's entry 9008814, which PET-MAD relaxed first."], "structure_relaxed_by_PET_MAD": {"cell_angstrom": [[4.217, 2.435, 0.0], [-7.028, 12.174, 0.0], [0.0, 0.0, 29.41]], "elements": ["Pt", "Pt", "Pt", "Pt", "Pt", "Pt", "Pt", "Pt", "Pt", "Pt", "O", "O", "O", "O", "O", "O", "O", "O", "O", "O", "Co", "Co", "Co", "Co", "Co", "Co", "Co", "Co", "Co", "Co", "O", "O", "O", "O", "O", "O", "O", "O", "O", "O", "Pt", "Pt", "Pt", "Pt", "Pt", "Pt", "Pt", "Pt", "Pt", "Pt", "O", "O", "O", "O", "O", "O", "O", "O", "O", "O", "Co", "Co", "Co", "Co", "Co", "Co", "Co", "Co", "Co", "Co", "O", "O", "O", "O", "O", "O", "O", "O", "O", "O", "Zn", "Zn", "Zn", "Zn", "Zn", "Zn", "Cu", "Cu", "Cu", "Cu", "Cu", "Cu", "Zn", "Zn", "Zn", "Zn", "Zn", "Zn", "Cu", "Cu", "Cu", "Cu", "Cu", "Cu", "Zn", "Zn", "Zn", "Zn", "Zn", "Zn", "Cu", "Cu", "Cu", "Cu", "Cu", "Cu", "Zn", "Zn", "Zn", "Zn", "Zn", "Zn", "Cu", "Cu", "Cu", "Cu", "Cu", "Cu"], "positions_angstrom": [[-4.269, 8.978, 15.415], [-2.857, 11.318, 15.403], [-2.846, 6.52, 15.439], [-1.411, 8.94, 15.466], [-1.383, 4.027, 15.442], [-0.002, 6.492, 15.488], [0.043, 1.578, 15.421], [1.402, 4.045, 15.452], [-5.632, 11.359, 15.524], [2.836, 1.672, 15.409], [-4.224, 8.929, 13.289], [-2.81, 11.364, 13.292], [-2.813, 6.501, 13.311], [-1.403, 8.93, 13.305], [-1.405, 4.056, 13.311], [-0.001, 6.494, 13.322], [0.009, 1.627, 13.289], [1.404, 4.06, 13.302], [-5.623, 11.364, 13.318], [-4.219, 13.802, 13.294], [-5.625, 9.744, 12.346], [-4.22, 12.175, 12.35], [-4.218, 7.304, 12.349], [-2.81, 9.738, 12.345], [-2.813, 4.871, 12.36], [-1.405, 7.306, 12.357], [-1.407, 2.438, 12.351], [-0.002, 4.874, 12.356], [-7.026, 12.176, 12.346], [1.406, 2.441, 12.343], [-1.405, 10.552, 11.379], [-4.218, 10.554, 11.38], [0.002, 8.115, 11.386], [-2.808, 8.115, 11.382], [1.404, 5.686, 11.386], [-1.408, 5.683, 11.387], [2.815, 3.251, 11.379], [-0.001, 3.253, 11.381], [-2.813, 12.988, 11.38], [1.408, 0.814, 11.38], [-1.406, 10.55, 9.377], [-4.217, 10.55, 9.377], [-0.0, 8.116, 9.377], [-2.811, 8.116, 9.377], [1.406, 5.681, 9.377], [-1.406, 5.681, 9.377], [2.811, 3.246, 9.377], [-0.0, 3.246, 9.377], [-2.811, 12.985, 9.377], [1.406, 0.812, 9.377], [-1.402, 10.547, 7.394], [-4.214, 10.547, 7.394], [0.003, 8.112, 7.394], [-2.808, 8.112, 7.394], [1.409, 5.678, 7.394], [-1.402, 5.678, 7.394], [2.815, 3.243, 7.394], [0.003, 3.243, 7.394], [-2.808, 12.982, 7.394], [-5.619, 12.982, 7.394], [-4.213, 8.923, 6.388], [-2.807, 11.358, 6.388], [-2.807, 6.489, 6.388], [-1.402, 8.923, 6.388], [-1.402, 4.054, 6.388], [0.004, 6.489, 6.388], [0.004, 1.619, 6.388], [1.41, 4.054, 6.388], [-5.619, 11.358, 6.388], [-4.213, 13.793, 6.388], [-5.619, 9.735, 5.5], [-4.213, 12.169, 5.5], [-4.213, 7.3, 5.5], [-2.807, 9.735, 5.5], [-2.807, 4.865, 5.5], [-1.402, 7.3, 5.5], [-1.402, 2.431, 5.5], [0.004, 4.865, 5.5], [-7.024, 12.169, 5.5], [1.41, 2.431, 5.5], [-3.253, 16.981, 17.664], [-0.712, 15.381, 17.585], [-1.418, 20.332, 17.485], [-6.607, 22.706, 17.632], [-4.21, 21.801, 17.488], [-4.885, 26.75, 17.585], [-1.021, 17.886, 17.796], [-2.95, 14.485, 17.567], [-3.649, 19.416, 17.75], [-4.613, 24.222, 17.836], [-6.189, 20.276, 17.733], [-6.872, 25.222, 17.558], [-2.378, 18.626, 19.772], [0.271, 17.414, 19.818], [-4.919, 19.862, 19.824], [-5.895, 24.74, 19.829], [-3.228, 23.505, 19.777], [-8.425, 25.938, 19.666], [-1.849, 16.207, 19.701], [-6.318, 27.162, 19.691], [-4.498, 17.41, 19.764], [-5.342, 22.312, 19.751], [-2.804, 21.066, 19.612], [-7.976, 23.489, 19.701], [-3.156, 16.817, 21.855], [-0.579, 15.6, 21.855], [-1.516, 20.469, 21.855], [-6.67, 22.904, 21.855], [-4.093, 21.687, 21.855], [-5.03, 26.556, 21.855], [-1.048, 18.035, 21.855], [-2.688, 14.382, 21.855], [-3.625, 19.252, 21.855], [-4.562, 24.121, 21.855], [-6.202, 20.469, 21.855], [-7.139, 25.339, 21.855], [-2.336, 18.643, 23.91], [0.241, 17.426, 23.91], [-4.913, 19.861, 23.91], [-5.85, 24.73, 23.91], [-3.273, 23.513, 23.91], [-8.427, 25.947, 23.91], [-1.868, 16.209, 23.91], [-6.319, 27.165, 23.91], [-4.445, 17.426, 23.91], [-5.382, 22.295, 23.91], [-2.805, 21.078, 23.91], [-7.959, 23.513, 23.91]]}, "structure_relaxed_by_DFT": {"cell_angstrom": [[4.217, 2.435, 0.0], [-7.028, 12.174, 0.0], [0.0, 0.0, 29.41]], "elements": ["Pt", "Pt", "Pt", "Pt", "Pt", "Pt", "Pt", "Pt", "Pt", "Pt", "O", "O", "O", "O", "O", "O", "O", "O", "O", "O", "Co", "Co", "Co", "Co", "Co", "Co", "Co", "Co", "Co", "Co", "O", "O", "O", "O", "O", "O", "O", "O", "O", "O", "Pt", "Pt", "Pt", "Pt", "Pt", "Pt", "Pt", "Pt", "Pt", "Pt", "O", "O", "O", "O", "O", "O", "O", "O", "O", "O", "Co", "Co", "Co", "Co", "Co", "Co", "Co", "Co", "Co", "Co", "O", "O", "O", "O", "O", "O", "O", "O", "O", "O", "Zn", "Zn", "Zn", "Zn", "Zn", "Zn", "Cu", "Cu", "Cu", "Cu", "Cu", "Cu", "Zn", "Zn", "Zn", "Zn", "Zn", "Zn", "Cu", "Cu", "Cu", "Cu", "Cu", "Cu", "Zn", "Zn", "Zn", "Zn", "Zn", "Zn", "Cu", "Cu", "Cu", "Cu", "Cu", "Cu", "Zn", "Zn", "Zn", "Zn", "Zn", "Zn", "Cu", "Cu", "Cu", "Cu", "Cu", "Cu"], "positions_angstrom": [[-4.268, 8.973, 15.425], [-2.84, 11.298, 15.416], [-2.824, 6.538, 15.441], [-1.392, 8.91, 15.452], [-1.394, 4.003, 15.442], [0.005, 6.489, 15.486], [0.048, 1.566, 15.433], [1.389, 4.063, 15.441], [-5.622, 11.355, 15.494], [2.836, 1.681, 15.418], [-4.224, 8.926, 13.294], [-2.814, 11.36, 13.298], [-2.814, 6.499, 13.31], [-1.402, 8.928, 13.305], [-1.408, 4.052, 13.312], [-0.002, 6.491, 13.327], [0.007, 1.626, 13.295], [1.401, 4.06, 13.302], [-5.625, 11.36, 13.326], [-4.222, 13.799, 13.299], [-5.626, 9.739, 12.348], [-4.22, 12.174, 12.353], [-4.218, 7.303, 12.346], [-2.811, 9.736, 12.346], [-2.814, 4.869, 12.36], [-1.406, 7.304, 12.354], [-1.407, 2.437, 12.348], [-0.002, 4.871, 12.355], [-7.027, 12.174, 12.349], [1.404, 2.436, 12.342], [-1.407, 10.551, 11.374], [-4.22, 10.552, 11.378], [0.001, 8.112, 11.38], [-2.809, 8.114, 11.375], [1.402, 5.684, 11.381], [-1.41, 5.68, 11.382], [2.814, 3.248, 11.375], [-0.003, 3.251, 11.375], [-2.816, 12.985, 11.378], [1.406, 0.81, 11.377], [-1.406, 10.55, 9.377], [-4.217, 10.55, 9.377], [0.0, 8.116, 9.377], [-2.811, 8.116, 9.377], [1.406, 5.681, 9.377], [-1.406, 5.681, 9.377], [2.811, 3.246, 9.377], [0.0, 3.246, 9.377], [-2.811, 12.985, 9.377], [1.406, 0.812, 9.377], [-1.402, 10.547, 7.394], [-4.214, 10.547, 7.394], [0.003, 8.112, 7.394], [-2.808, 8.112, 7.394], [1.409, 5.678, 7.394], [-1.402, 5.678, 7.394], [2.815, 3.243, 7.394], [0.003, 3.243, 7.394], [-2.808, 12.982, 7.394], [-5.619, 12.982, 7.394], [-4.213, 8.923, 6.388], [-2.807, 11.358, 6.388], [-2.807, 6.489, 6.388], [-1.402, 8.923, 6.388], [-1.402, 4.054, 6.388], [0.004, 6.489, 6.388], [0.004, 1.619, 6.388], [1.41, 4.054, 6.388], [-5.619, 11.358, 6.388], [-4.213, 13.793, 6.388], [-5.619, 9.735, 5.5], [-4.213, 12.169, 5.5], [-4.213, 7.3, 5.5], [-2.807, 9.735, 5.5], [-2.807, 4.865, 5.5], [-1.402, 7.3, 5.5], [-1.402, 2.431, 5.5], [0.004, 4.865, 5.5], [-7.024, 12.169, 5.5], [1.41, 2.431, 5.5], [-3.223, 17.022, 17.645], [-0.656, 15.379, 17.574], [-1.411, 20.306, 17.477], [-6.618, 22.675, 17.616], [-4.207, 21.832, 17.484], [-4.942, 26.757, 17.584], [-0.966, 17.869, 17.728], [-2.894, 14.514, 17.558], [-3.664, 19.44, 17.71], [-4.654, 24.257, 17.762], [-6.166, 20.259, 17.693], [-6.928, 25.195, 17.547], [-2.334, 18.645, 19.719], [0.255, 17.426, 19.797], [-4.916, 19.873, 19.805], [-5.867, 24.754, 19.804], [-3.26, 23.506, 19.723], [-8.424, 25.946, 19.627], [-1.865, 16.209, 19.671], [-6.32, 27.176, 19.717], [-4.456, 17.438, 19.754], [-5.373, 22.311, 19.747], [-2.802, 21.076, 19.581], [-7.946, 23.506, 19.668], [-3.158, 16.816, 21.821], [-0.581, 15.598, 21.821], [-1.518, 20.468, 21.821], [-6.672, 22.902, 21.821], [-4.095, 21.685, 21.821], [-5.032, 26.554, 21.821], [-1.049, 18.033, 21.821], [-2.689, 14.381, 21.821], [-3.626, 19.25, 21.821], [-4.563, 24.12, 21.821], [-6.203, 20.468, 21.821], [-7.14, 25.337, 21.821], [-2.338, 18.642, 23.876], [0.239, 17.424, 23.876], [-4.915, 19.859, 23.876], [-5.852, 24.728, 23.876], [-3.275, 23.511, 23.876], [-8.429, 25.946, 23.876], [-1.869, 16.207, 23.876], [-6.32, 27.163, 23.876], [-4.446, 17.424, 23.876], [-5.383, 22.294, 23.876], [-2.806, 21.076, 23.876], [-7.96, 23.511, 23.876]]}, "work_of_adhesion_is_capped": "The calculated work to part is larger than the metal's own work of cohesion, so the work of adhesion is the latter. The work to part is the interface's, and a margin of under about 0.1 J/m² doesn't settle which would break first.", "notes_on_the_results": {"known_limit": "There is no Hubbard U, and no spin unless the metal is a magnet, so the oxide's metal ions at the cut face may be poorly described. ", "warnings": ["By PET-MAD's energies of known phases, these two would react, by 0.24 eV an atom. This is their contact before any new phase has grown."]}, "run_times": ["search of a film's placings with PET-MAD (128 atoms): 52 s on 16 vCPUs (Intel Xeon).", "r²SCAN+rVV10 relaxation of a slab, 5 runs (48 to 128 atoms): 56 to 350 s each on 16 vCPUs (AMD EPYC, Intel Xeon)."]}